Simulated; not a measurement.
{"material": "amorphous Nb₂O₅ on InSb", "family": "amorphous insulators on silicon, germanium and other cubic channels", "design": {"channel": "InSb", "host": "Nb", "guest": null, "share": 0.5, "nitrogen": 0}, "what": "one periodic stack of amorphous Nb₂O₅ and InSb(001), with two interfaces", "formula": "In48Nb50O137Sb40", "method": "A stack is periodic, with two abrupt interfaces on InSb(001), and has no native oxide, interlayer, hydrogen or fixed charge. Both of the channel's faces end in In. The insulator has just enough extra anions to take the electrons of the faces' cut bonds. The insulator was melted and quenched between the faces by the learned potential PET-MAD, with every mass set to 25 u, under restraints that keep the channel whole, its back bonds free of anions, the anions apart and the film unpolarised. Then r²SCAN relaxed it for up to about eight steps at one k-point, with the channel's inner planes held, and lined up the two sides by the potentials at their atoms. The insulator's edges are medians over 6 cells of the glass alone, which PET-MAD quenched and r²SCAN relaxed. They are from PBE0 with 1/ε∞ of exact exchange, in one snapshot of PET-MAD's zero-point and 300 K vibrations. The channel's edges are HSE06's at r²SCAN's lattice, with the valence edge raised as spin–orbit coupling raises r²SCAN's. The code is our DFT code, but for the channel's lattice and spin–orbit shift and the glass's ε∞, which are VASP's.", "check_against_measurements": {"summary": "This method failed its check, against internal photoemission from one group on 12 channels and photoemission from seven groups on silicon. Between channels, a change in the insulator's conduction edge over the channel's valence edge was 0.68 eV off (root mean square), where 0.5 was allowed and predicting no change gives 0.70. A change of insulator was 0.69 eV off for electrons, against 0.64, and 0.87 for holes, against 0.92. Without silica, both were about twice as far off as predicting no change. Against internal photoemission, the conduction edges of insulators other than silica lay 0.5 eV too low on silicon, on average, and 0.5 eV too high on germanium. Barriers for holes were 0.7 eV too high on average, and Al₂O₃'s and HfO₂'s on silicon 0.9 to 2.3 eV too high. Nine of the alloy channels weren't compared, SiGe among them. The channel's gap, which the barrier for electrons subtracts, is unchecked, as are the density, the permittivity and the bonds.", "properties": {}}, "caveats": ["The potential feels no long-range field, and it sets where the ions near the interface end up, and so the interface's dipole. Melting eight pairs again in r²SCAN moved their mean barriers by up to 0.7 eV, and the standard errors leave that out.", "A stack has a gap if r²SCAN gives it over 0.3 eV at its one k-point. The others are averaged in, and the mean is unsound if they are the majority.", "By our own rule, a cell is partly crystallised if its cations' strongest Bragg peak is over half a perfect crystal's. Glassy ones have 0.15 to 0.4 of it, and some lie between.", "The hybrid's gaps of these glasses can miss those of real films by about 2 eV either way. Silica's is 9.9 eV against a measured 8.9 (Afanas'ev and Stesmans, 2000)."], "caution": "Some of these results are doubtful; see the notes after them.", "this_stack": {"electron_barrier_ev": 2.175, "hole_barrier_ev": 3.077, "r2scan_gap_at_one_k_point_ev": 1.02}, "mean_of_all_stacks": {"electron_barrier_ev": 1.761, "hole_barrier_ev": 3.491, "percent_with_a_gap": 100.0}, "partly_crystallised": false, "strongest_bragg_peak_of_the_cations": 0.222, "mean_atom_of_the_channel_faces": {"bonds_to_insulator_anions": 2.375, "bonds_to_insulator_cations": 0.0, "bonds_along_the_face": 0.0, "share_with_under_four_bonds": 0.062}, "largest_force_left_ev_angstrom": 0.044, "quench_ps": 14.1, "structure_from_learned_potential": {"lattice_angstrom": [[13.113, 0.0, 0.0], [0.0, 13.113, 0.0], [0.0, 0.0, 40.642]], "sites_fractional": [["In", 0.9887, 0.9644, 0.413], ["In", 0.2531, 0.2845, 0.4083], ["In", 0.9764, 0.4881, 0.4063], ["In", 0.2587, 0.7581, 0.4007], ["In", 0.5307, 0.015, 0.3977], ["In", 0.7459, 0.2065, 0.4013], ["In", 0.5067, 0.4992, 0.4137], ["In", 0.7658, 0.7609, 0.4039], ["Sb", 0.1129, 0.3741, 0.3628], ["Sb", 0.3748, 0.1391, 0.3685], ["Sb", 0.1186, 0.8752, 0.3639], ["Sb", 0.3835, 0.6191, 0.3642], ["Sb", 0.6228, 0.3642, 0.3688], ["Sb", 0.8867, 0.1036, 0.3623], ["Sb", 0.6272, 0.8653, 0.3595], ["Sb", 0.8784, 0.6277, 0.363], ["In", 0.9937, 0.243, 0.3226], ["In", 0.251, 0.0048, 0.3253], ["In", 0.001, 0.7513, 0.3218], ["In", 0.2482, 0.5008, 0.3242], ["In", 0.5, 0.2524, 0.3235], ["In", 0.7498, 0.9996, 0.3221], ["In", 0.4953, 0.7449, 0.3215], ["In", 0.7456, 0.4954, 0.3252], ["Sb", 0.125, 0.125, 0.2823], ["Sb", 0.375, 0.375, 0.2823], ["Sb", 0.125, 0.625, 0.2823], ["Sb", 0.375, 0.875, 0.2823], ["Sb", 0.625, 0.125, 0.2823], ["Sb", 0.875, 0.375, 0.2823], ["Sb", 0.625, 0.625, 0.2823], ["Sb", 0.875, 0.875, 0.2823], ["In", 0.0, 0.0, 0.242], ["In", 0.25, 0.25, 0.242], ["In", 0.0, 0.5, 0.242], ["In", 0.25, 0.75, 0.242], ["In", 0.5, 0.0, 0.242], ["In", 0.75, 0.25, 0.242], ["In", 0.5, 0.5, 0.242], ["In", 0.75, 0.75, 0.242], ["Sb", 0.125, 0.375, 0.2017], ["Sb", 0.375, 0.125, 0.2017], ["Sb", 0.125, 0.875, 0.2017], ["Sb", 0.375, 0.625, 0.2017], ["Sb", 0.625, 0.375, 0.2017], ["Sb", 0.875, 0.125, 0.2017], ["Sb", 0.625, 0.875, 0.2017], ["Sb", 0.875, 0.625, 0.2017], ["In", 0.0, 0.25, 0.1613], ["In", 0.25, 0.0, 0.1613], ["In", 0.0, 0.75, 0.1613], ["In", 0.25, 0.5, 0.1613], ["In", 0.5, 0.25, 0.1613], ["In", 0.75, 0.0, 0.1613], ["In", 0.5, 0.75, 0.1613], ["In", 0.75, 0.5, 0.1613], ["Sb", 0.125, 0.125, 0.121], ["Sb", 0.375, 0.375, 0.121], ["Sb", 0.125, 0.625, 0.121], ["Sb", 0.375, 0.875, 0.121], ["Sb", 0.625, 0.125, 0.121], ["Sb", 0.875, 0.375, 0.121], ["Sb", 0.625, 0.625, 0.121], ["Sb", 0.875, 0.875, 0.121], ["In", 0.0046, 0.9954, 0.0798], ["In", 0.2462, 0.2537, 0.0808], ["In", 0.9937, 0.508, 0.0807], ["In", 0.2375, 0.7587, 0.0804], ["In", 0.4973, 0.0031, 0.081], ["In", 0.7447, 0.2556, 0.0797], ["In", 0.4981, 0.504, 0.0787], ["In", 0.7612, 0.738, 0.081], ["Sb", 0.1402, 0.403, 0.0432], ["Sb", 0.3675, 0.1218, 0.0409], ["Sb", 0.114, 0.8691, 0.0365], ["Sb", 0.3779, 0.6487, 0.0408], ["Sb", 0.6319, 0.3887, 0.036], ["Sb", 0.866, 0.1175, 0.0412], ["Sb", 0.6362, 0.876, 0.0464], ["Sb", 0.8655, 0.6132, 0.0366], ["In", 0.005, 0.2625, 0.0189], ["In", 0.2755, 0.9699, 0.9986], ["In", 0.9683, 0.7482, 0.9919], ["In", 0.2412, 0.5648, 0.9959], ["In", 0.4969, 0.2548, 0.0052], ["In", 0.7683, 0.9653, 0.0001], ["In", 0.5026, 0.7891, 0.0011], ["In", 0.725, 0.5173, 0.9851], ["O", 0.336, 0.5474, 0.8435], ["O", 0.3257, 0.4251, 0.4289], ["O", 0.9414, 0.5965, 0.6749], ["Nb", 0.5008, 0.9292, 0.8004], ["O", 0.7609, 0.5882, 0.7105], ["O", 0.9374, 0.9119, 0.8006], ["O", 0.4554, 0.2543, 0.7655], ["Nb", 0.4336, 0.689, 0.7642], ["O", 0.3198, 0.3104, 0.9082], ["O", 0.9174, 0.9372, 0.5487], ["O", 0.1856, 0.0614, 0.4716], ["O", 0.7604, 0.9907, 0.824], ["O", 0.6874, 0.9625, 0.5504], ["O", 0.2121, 0.4557, 0.961], ["Nb", 0.8951, 0.6971, 0.5243], ["O", 0.722, 0.6505, 0.4401], ["O", 0.2318, 0.2336, 0.9671], ["O", 0.0121, 0.0851, 0.5026], ["O", 0.7775, 0.8017, 0.7491], ["Nb", 0.0549, 0.9334, 0.8239], ["O", 0.4942, 0.0626, 0.5172], ["O", 0.1283, 0.6771, 0.9807], ["O", 0.8519, 0.2226, 0.5393], ["O", 0.9872, 0.6896, 0.8771], ["O", 0.191, 0.4713, 0.8813], ["Nb", 0.7818, 0.1228, 0.8404], ["O", 0.8834, 0.3969, 0.6738], ["O", 0.0858, 0.5291, 0.6054], ["O", 0.6314, 0.4598, 0.4464], ["Nb", 0.9795, 0.9475, 0.5049], ["Nb", 0.9758, 0.8107, 0.901], ["O", 0.5109, 0.8071, 0.4885], ["O", 0.5209, 0.2817, 0.8181], ["O", 0.8264, 0.0556, 0.5908], ["O", 0.7965, 0.7739, 0.5532], ["O", 0.4461, 0.9359, 0.9817], ["Nb", 0.1145, 0.5998, 0.8773], ["O", 0.8441, 0.0004, 0.4769], ["O", 0.8272, 0.5988, 0.5022], ["O", 0.7153, 0.6754, 0.9758], ["O", 0.0681, 0.8257, 0.9366], ["Nb", 0.0797, 0.6529, 0.5929], ["O", 0.5056, 0.9179, 0.8464], ["Nb", 0.5221, 0.0268, 0.9529], ["O", 0.8368, 0.2154, 0.8112], ["Nb", 0.3285, 0.1454, 0.8943], ["O", 0.3358, 0.6978, 0.728], ["Nb", 0.7454, 0.518, 0.4652], ["O", 0.0229, 0.5216, 0.9076], ["Nb", 0.7591, 0.0881, 0.7214], ["Nb", 0.4696, 0.9454, 0.4858], ["O", 0.916, 0.8127, 0.6716], ["O", 0.3745, 0.0825, 0.931], ["Nb", 0.6975, 0.6931, 0.7353], ["O", 0.3098, 0.6538, 0.9509], ["O", 0.5435, 0.98, 0.9085], ["O", 0.1594, 0.986, 0.7928], ["O", 0.0256, 0.9078, 0.8696], ["O", 0.2062, 0.8309, 0.7485], ["O", 0.5516, 0.6945, 0.7362], ["Nb", 0.4485, 0.6438, 0.9262], ["O", 0.7607, 0.982, 0.6876], ["O", 0.1098, 0.0759, 0.8415], ["O", 0.2928, 0.71, 0.7973], ["O", 0.9061, 0.808, 0.4974], ["O", 0.9712, 0.2673, 0.4821], ["Nb", 0.253, 0.0793, 0.8216], ["O", 0.0932, 0.4743, 0.4412], ["Nb", 0.833, 0.2943, 0.7688], ["Nb", 0.1903, 0.6884, 0.7269], ["O", 0.5015, 0.6444, 0.4373], ["O", 0.1801, 0.1529, 0.9061], ["O", 0.6301, 0.6115, 0.4937], ["O", 0.2907, 0.1671, 0.7881], ["O", 0.9531, 0.3661, 0.7813], ["O", 0.5068, 0.0613, 0.7867], ["O", 0.8392, 0.9008, 0.4188], ["O", 0.1328, 0.3564, 0.7397], ["O", 0.0192, 0.1174, 0.4295], ["O", 0.7017, 0.7694, 0.6856], ["Nb", 0.0254, 0.7051, 0.6755], ["O", 0.1467, 0.0436, 0.9783], ["Nb", 0.0707, 0.441, 0.7642], ["O", 0.7704, 0.1861, 0.6838], ["O", 0.9616, 0.6678, 0.5673], ["O", 0.1894, 0.6753, 0.5605], ["O", 0.3375, 0.9621, 0.81], ["O", 0.4666, 0.9815, 0.443], ["Nb", 0.1741, 0.6602, 0.5145], ["Nb", 0.3312, 0.4465, 0.8785], ["Nb", 0.3705, 0.285, 0.8077], ["O", 0.773, 0.8694, 0.6182], ["O", 0.7979, 0.2423, 0.4468], ["O", 0.409, 0.3623, 0.9801], ["Nb", 0.5755, 0.1967, 0.7782], ["O", 0.3924, 0.5043, 0.9161], ["O", 0.655, 0.1601, 0.5641], ["O", 0.2472, 0.8738, 0.4352], ["Nb", 0.0755, 0.1686, 0.4664], ["O", 0.3342, 0.9359, 0.4966], ["O", 0.6503, 0.9922, 0.9677], ["Nb", 0.1961, 0.9194, 0.4751], ["Nb", 0.2605, 0.5515, 0.8038], ["O", 0.0243, 0.237, 0.9705], ["O", 0.6694, 0.8331, 0.4444], ["O", 0.7018, 0.1707, 0.4993], ["O", 0.612, 0.3772, 0.8776], ["O", 0.658, 0.4718, 0.9401], ["Nb", 0.2243, 0.5084, 0.4499], ["O", 0.8392, 0.8454, 0.9758], ["O", 0.0069, 0.0885, 0.9238], ["O", 0.8023, 0.273, 0.6134], ["Nb", 0.6335, 0.0766, 0.524], ["Nb", 0.8714, 0.496, 0.7073], ["Nb", 0.2536, 0.8497, 0.7897], ["O", 0.4785, 0.1833, 0.8816], ["O", 0.7016, 0.632, 0.7764], ["O", 0.6418, 0.8122, 0.9245], ["O", 0.3057, 0.0365, 0.8666], ["O", 0.2221, 0.7651, 0.4916], ["O", 0.5263, 0.6945, 0.8043], ["O", 0.4358, 0.7711, 0.9024], ["O", 0.138, 0.8195, 0.82], ["O", 0.1885, 0.6972, 0.9004], ["Nb", 0.6598, 0.6804, 0.822], ["O", 0.165, 0.6436, 0.6843], ["O", 0.0539, 0.7521, 0.7183], ["O", 0.8678, 0.4884, 0.9614], ["O", 0.7991, 0.999, 0.7547], ["O", 0.845, 0.8473, 0.9075], ["Nb", 0.1969, 0.7483, 0.9465], ["O", 0.3164, 0.4014, 0.7947], ["O", 0.2352, 0.539, 0.4957], ["O", 0.2313, 0.6324, 0.4316], ["Nb", 0.1123, 0.146, 0.951], ["O", 0.7797, 0.3952, 0.4949], ["O", 0.6347, 0.1254, 0.7376], ["Nb", 0.0307, 0.136, 0.8798], ["O", 0.6867, 0.2916, 0.7742], ["O", 0.2926, 0.2097, 0.8447], ["O", 0.6767, 0.0635, 0.4221], ["Nb", 0.7977, 0.9046, 0.5721], ["Nb", 0.79, 0.182, 0.5778], ["O", 0.6403, 0.1553, 0.8224], ["O", 0.4006, 0.3604, 0.8517], ["O", 0.78, 0.7714, 0.815], ["O", 0.2643, 0.8581, 0.9616], ["O", 0.8512, 0.4843, 0.4375], ["O", 0.9048, 0.0844, 0.862], ["Nb", 0.7626, 0.7547, 0.9413], ["O", 0.9788, 0.5224, 0.7352], ["O", 0.9714, 0.1941, 0.655], ["O", 0.6768, 0.5692, 0.8474], ["Nb", 0.7384, 0.9634, 0.4507], ["O", 0.1468, 0.4591, 0.8039], ["O", 0.4126, 0.8413, 0.7727], ["O", 0.8582, 0.1874, 0.741], ["Nb", 0.7853, 0.8583, 0.6654], ["O", 0.8115, 0.401, 0.7365], ["O", 0.1757, 0.262, 0.4521], ["O", 0.5297, 0.1606, 0.9662], ["O", 0.0464, 0.9153, 0.4589], ["O", 0.6293, 0.8859, 0.7876], ["Nb", 0.2981, 0.3484, 0.9533], ["O", 0.7653, 0.6386, 0.9116], ["O", 0.1085, 0.906, 0.5169], ["O", 0.5093, 0.6762, 0.9648], ["Nb", 0.8278, 0.2652, 0.4902], ["Nb", 0.8603, 0.261, 0.6573], ["O", 0.6321, 0.7724, 0.8595], ["O", 0.071, 0.7379, 0.6312], ["Nb", 0.8925, 0.5503, 0.9223], ["O", 0.0376, 0.6515, 0.5079], ["O", 0.7085, 0.1825, 0.877], ["O", 0.1503, 0.6182, 0.8347], ["O", 0.1693, 0.5834, 0.7572], ["Nb", 0.5944, 0.7064, 0.4645], ["O", 0.9189, 0.6917, 0.9427], ["O", 0.6368, 0.9757, 0.4867], ["Nb", 0.7865, 0.8904, 0.7897], ["O", 0.3851, 0.5621, 0.7749], ["O", 0.0146, 0.2649, 0.8779], ["Nb", 0.5495, 0.8488, 0.8874], ["Nb", 0.5839, 0.2448, 0.8607], ["O", 0.5582, 0.6011, 0.9007], ["Nb", 0.6711, 0.4997, 0.896], ["O", 0.8128, 0.4671, 0.8928]]}, "structure_after_r2scan": {"lattice_angstrom": [[13.113, 0.0, 0.0], [0.0, 13.113, 0.0], [0.0, 0.0, 40.642]], "sites_fractional": [["In", 0.9901, 0.9623, 0.4123], ["In", 0.2629, 0.2809, 0.4075], ["In", 0.9796, 0.4798, 0.4057], ["In", 0.2652, 0.7538, 0.3995], ["In", 0.5337, 0.0103, 0.3979], ["In", 0.7436, 0.2041, 0.4003], ["In", 0.5019, 0.4903, 0.415], ["In", 0.7678, 0.758, 0.4034], ["Sb", 0.1161, 0.368, 0.363], ["Sb", 0.3796, 0.1352, 0.3683], ["Sb", 0.1206, 0.8703, 0.3642], ["Sb", 0.3885, 0.6151, 0.3638], ["Sb", 0.6225, 0.3637, 0.3692], ["Sb", 0.8866, 0.1016, 0.3621], ["Sb", 0.6278, 0.8609, 0.3594], ["Sb", 0.8837, 0.6256, 0.3637], ["In", 0.993, 0.2413, 0.3224], ["In", 0.2494, 0.0024, 0.3256], ["In", 0.0012, 0.7507, 0.3216], ["In", 0.2475, 0.5007, 0.3245], ["In", 0.5012, 0.2529, 0.3234], ["In", 0.7485, 0.9979, 0.3219], ["In", 0.4944, 0.744, 0.321], ["In", 0.7471, 0.4963, 0.3259], ["Sb", 0.125, 0.125, 0.2823], ["Sb", 0.375, 0.375, 0.2823], ["Sb", 0.125, 0.625, 0.2823], ["Sb", 0.375, 0.875, 0.2823], ["Sb", 0.625, 0.125, 0.2823], ["Sb", 0.875, 0.375, 0.2823], ["Sb", 0.625, 0.625, 0.2823], ["Sb", 0.875, 0.875, 0.2823], ["In", 0.0, 0.0, 0.242], ["In", 0.25, 0.25, 0.242], ["In", 0.0, 0.5, 0.242], ["In", 0.25, 0.75, 0.242], ["In", 0.5, 0.0, 0.242], ["In", 0.75, 0.25, 0.242], ["In", 0.5, 0.5, 0.242], ["In", 0.75, 0.75, 0.242], ["Sb", 0.125, 0.375, 0.2017], ["Sb", 0.375, 0.125, 0.2017], ["Sb", 0.125, 0.875, 0.2017], ["Sb", 0.375, 0.625, 0.2017], ["Sb", 0.625, 0.375, 0.2017], ["Sb", 0.875, 0.125, 0.2017], ["Sb", 0.625, 0.875, 0.2017], ["Sb", 0.875, 0.625, 0.2017], ["In", 0.0, 0.25, 0.1613], ["In", 0.25, 0.0, 0.1613], ["In", 0.0, 0.75, 0.1613], ["In", 0.25, 0.5, 0.1613], ["In", 0.5, 0.25, 0.1613], ["In", 0.75, 0.0, 0.1613], ["In", 0.5, 0.75, 0.1613], ["In", 0.75, 0.5, 0.1613], ["Sb", 0.125, 0.125, 0.121], ["Sb", 0.375, 0.375, 0.121], ["Sb", 0.125, 0.625, 0.121], ["Sb", 0.375, 0.875, 0.121], ["Sb", 0.625, 0.125, 0.121], ["Sb", 0.875, 0.375, 0.121], ["Sb", 0.625, 0.625, 0.121], ["Sb", 0.875, 0.875, 0.121], ["In", 0.0055, 0.9953, 0.0794], ["In", 0.2533, 0.247, 0.0812], ["In", 0.9889, 0.5124, 0.0816], ["In", 0.2429, 0.7548, 0.08], ["In", 0.4998, 0.0017, 0.0809], ["In", 0.7487, 0.2515, 0.0794], ["In", 0.5029, 0.501, 0.0782], ["In", 0.7633, 0.7348, 0.0803], ["Sb", 0.13, 0.3925, 0.0463], ["Sb", 0.3739, 0.1217, 0.0395], ["Sb", 0.119, 0.8694, 0.0362], ["Sb", 0.3793, 0.6415, 0.0391], ["Sb", 0.641, 0.387, 0.0355], ["Sb", 0.8654, 0.1106, 0.0382], ["Sb", 0.6336, 0.8686, 0.0453], ["Sb", 0.8742, 0.6179, 0.0339], ["In", 0.9981, 0.2598, 0.0154], ["In", 0.2794, 0.9704, 0.9985], ["In", 0.9851, 0.754, 0.9882], ["In", 0.2226, 0.541, 0.0051], ["In", 0.5088, 0.2499, 0.0049], ["In", 0.7711, 0.95, 0.999], ["In", 0.4971, 0.7848, 0.9996], ["In", 0.7406, 0.5078, 0.9833], ["O", 0.3569, 0.5477, 0.8417], ["O", 0.3388, 0.4216, 0.428], ["O", 0.9587, 0.6025, 0.6764], ["Nb", 0.5311, 0.9264, 0.7972], ["O", 0.7753, 0.58, 0.7092], ["O", 0.9658, 0.9025, 0.7994], ["O", 0.4874, 0.2699, 0.7669], ["Nb", 0.4554, 0.6823, 0.7632], ["O", 0.3435, 0.3108, 0.9041], ["O", 0.9258, 0.9349, 0.5469], ["O", 0.1929, 0.0579, 0.4691], ["O", 0.7874, 0.9817, 0.8222], ["O", 0.6967, 0.9612, 0.5499], ["O", 0.2421, 0.4688, 0.961], ["Nb", 0.9002, 0.6924, 0.5228], ["O", 0.7209, 0.6445, 0.4382], ["O", 0.2574, 0.2526, 0.9613], ["O", 0.0188, 0.082, 0.4998], ["O", 0.8054, 0.795, 0.7476], ["Nb", 0.0813, 0.9233, 0.8247], ["O", 0.5013, 0.0576, 0.5175], ["O", 0.1457, 0.6654, 0.9818], ["O", 0.8578, 0.2243, 0.5377], ["O", 0.9854, 0.6597, 0.8767], ["O", 0.2151, 0.4716, 0.8802], ["Nb", 0.8134, 0.1096, 0.8397], ["O", 0.9065, 0.399, 0.6712], ["O", 0.0852, 0.5193, 0.604], ["O", 0.632, 0.4535, 0.4457], ["Nb", 0.9874, 0.9439, 0.5028], ["Nb", 0.9973, 0.7863, 0.9009], ["O", 0.5168, 0.8037, 0.4877], ["O", 0.5242, 0.2305, 0.822], ["O", 0.8361, 0.0563, 0.5886], ["O", 0.8038, 0.7738, 0.5519], ["O", 0.4495, 0.9338, 0.9813], ["Nb", 0.1232, 0.59, 0.8761], ["O", 0.8503, 0.9961, 0.4753], ["O", 0.8293, 0.598, 0.5001], ["O", 0.7239, 0.6647, 0.9721], ["O", 0.0697, 0.818, 0.9415], ["Nb", 0.0825, 0.6436, 0.5917], ["O", 0.539, 0.9231, 0.8433], ["Nb", 0.5296, 0.0211, 0.9528], ["O", 0.8672, 0.2074, 0.8112], ["Nb", 0.3533, 0.149, 0.8939], ["O", 0.3589, 0.6933, 0.7262], ["Nb", 0.7462, 0.5129, 0.4638], ["O", 0.0433, 0.5011, 0.9082], ["Nb", 0.788, 0.0878, 0.7214], ["Nb", 0.4756, 0.9418, 0.486], ["O", 0.9397, 0.8209, 0.6718], ["O", 0.388, 0.0836, 0.9315], ["Nb", 0.7182, 0.6891, 0.7331], ["O", 0.3225, 0.6641, 0.9369], ["O", 0.5512, 0.9716, 0.9084], ["O", 0.1877, 0.9797, 0.7931], ["O", 0.0505, 0.8804, 0.8688], ["O", 0.2351, 0.8318, 0.7465], ["O", 0.5736, 0.6908, 0.7346], ["Nb", 0.4651, 0.6421, 0.9217], ["O", 0.7795, 0.9819, 0.6868], ["O", 0.1404, 0.0604, 0.8432], ["O", 0.3152, 0.7056, 0.7946], ["O", 0.9141, 0.8041, 0.4964], ["O", 0.9765, 0.2643, 0.4792], ["Nb", 0.2809, 0.0737, 0.8217], ["O", 0.1003, 0.4693, 0.4395], ["Nb", 0.8572, 0.2908, 0.7706], ["Nb", 0.2139, 0.6866, 0.7255], ["O", 0.5022, 0.6382, 0.4369], ["O", 0.2036, 0.1562, 0.9038], ["O", 0.6326, 0.6048, 0.4922], ["O", 0.3183, 0.1605, 0.7871], ["O", 0.9711, 0.3703, 0.782], ["O", 0.5401, 0.0568, 0.7819], ["O", 0.842, 0.8965, 0.4181], ["O", 0.1498, 0.3531, 0.7405], ["O", 0.0291, 0.1153, 0.4276], ["O", 0.7257, 0.7679, 0.6849], ["Nb", 0.0431, 0.709, 0.6757], ["O", 0.1647, 0.0613, 0.9773], ["Nb", 0.0891, 0.4427, 0.7636], ["O", 0.8155, 0.1803, 0.6834], ["O", 0.9645, 0.6618, 0.5661], ["O", 0.1905, 0.6653, 0.5589], ["O", 0.3669, 0.9598, 0.8084], ["O", 0.4715, 0.9803, 0.4435], ["Nb", 0.1781, 0.6537, 0.5129], ["Nb", 0.3542, 0.4424, 0.8755], ["Nb", 0.3888, 0.282, 0.806], ["O", 0.7926, 0.8684, 0.6178], ["O", 0.8009, 0.2384, 0.4452], ["O", 0.4359, 0.3643, 0.9778], ["Nb", 0.6028, 0.1981, 0.7789], ["O", 0.4086, 0.495, 0.9157], ["O", 0.6631, 0.1596, 0.5632], ["O", 0.2576, 0.8691, 0.4342], ["Nb", 0.0833, 0.1672, 0.4646], ["O", 0.3394, 0.9321, 0.4962], ["O", 0.6551, 0.9757, 0.9662], ["Nb", 0.2045, 0.9168, 0.4736], ["Nb", 0.2797, 0.5498, 0.8023], ["O", 0.0489, 0.2563, 0.9689], ["O", 0.674, 0.829, 0.444], ["O", 0.7097, 0.1653, 0.4982], ["O", 0.6398, 0.3628, 0.8734], ["O", 0.6758, 0.4602, 0.9372], ["Nb", 0.231, 0.5027, 0.4485], ["O", 0.8472, 0.8364, 0.9732], ["O", 0.0269, 0.1126, 0.9226], ["O", 0.8137, 0.2715, 0.6127], ["Nb", 0.6408, 0.0741, 0.5239], ["Nb", 0.8885, 0.4896, 0.7066], ["Nb", 0.2805, 0.8495, 0.7877], ["O", 0.505, 0.1812, 0.8859], ["O", 0.7239, 0.6293, 0.7743], ["O", 0.6637, 0.8071, 0.9201], ["O", 0.3382, 0.0374, 0.8656], ["O", 0.2251, 0.7601, 0.4903], ["O", 0.5485, 0.6823, 0.8021], ["O", 0.46, 0.766, 0.8954], ["O", 0.1652, 0.8127, 0.8179], ["O", 0.1648, 0.7035, 0.9006], ["Nb", 0.6825, 0.6736, 0.8203], ["O", 0.1864, 0.6472, 0.683], ["O", 0.0773, 0.7501, 0.7192], ["O", 0.8819, 0.4786, 0.9595], ["O", 0.8244, 0.9942, 0.7535], ["O", 0.8694, 0.8306, 0.9047], ["Nb", 0.2065, 0.7403, 0.9475], ["O", 0.3272, 0.3987, 0.7942], ["O", 0.241, 0.5336, 0.4941], ["O", 0.238, 0.626, 0.4301], ["Nb", 0.1376, 0.1649, 0.9496], ["O", 0.7838, 0.3911, 0.4932], ["O", 0.6663, 0.1339, 0.7374], ["Nb", 0.0599, 0.1395, 0.878], ["O", 0.7099, 0.2971, 0.7775], ["O", 0.3125, 0.2085, 0.8439], ["O", 0.6785, 0.0598, 0.421], ["Nb", 0.8086, 0.9029, 0.5711], ["Nb", 0.7983, 0.1829, 0.5764], ["O", 0.6773, 0.1553, 0.8207], ["O", 0.4273, 0.3635, 0.847], ["O", 0.806, 0.763, 0.8133], ["O", 0.2681, 0.8519, 0.9639], ["O", 0.8521, 0.4791, 0.4357], ["O", 0.941, 0.0729, 0.8587], ["Nb", 0.7778, 0.7419, 0.9386], ["O", 0.9957, 0.5197, 0.7345], ["O", 0.0018, 0.2065, 0.6466], ["O", 0.6996, 0.5606, 0.8449], ["Nb", 0.7414, 0.9604, 0.4503], ["O", 0.1607, 0.4643, 0.804], ["O", 0.4389, 0.8357, 0.7718], ["O", 0.8856, 0.185, 0.7429], ["Nb", 0.8065, 0.8597, 0.6649], ["O", 0.8346, 0.3917, 0.7347], ["O", 0.1847, 0.261, 0.451], ["O", 0.548, 0.1529, 0.9671], ["O", 0.0527, 0.9106, 0.4573], ["O", 0.6571, 0.8761, 0.7857], ["Nb", 0.3303, 0.3679, 0.949], ["O", 0.7802, 0.6242, 0.9094], ["O", 0.1165, 0.9053, 0.5153], ["O", 0.5167, 0.6803, 0.9608], ["Nb", 0.8339, 0.2619, 0.4884], ["Nb", 0.8871, 0.2632, 0.654], ["O", 0.6526, 0.7667, 0.856], ["O", 0.0836, 0.7281, 0.63], ["Nb", 0.9126, 0.5374, 0.9201], ["O", 0.0417, 0.6454, 0.5059], ["O", 0.7341, 0.1582, 0.8771], ["O", 0.1716, 0.619, 0.8358], ["O", 0.1912, 0.5781, 0.7553], ["Nb", 0.5964, 0.7011, 0.4634], ["O", 0.9334, 0.6785, 0.9416], ["O", 0.6426, 0.971, 0.4866], ["Nb", 0.8182, 0.8793, 0.7876], ["O", 0.4039, 0.5554, 0.7728], ["O", 0.0436, 0.2658, 0.8692], ["Nb", 0.5715, 0.8482, 0.8841], ["Nb", 0.6125, 0.2272, 0.8616], ["O", 0.5734, 0.5872, 0.8975], ["Nb", 0.6919, 0.4906, 0.8937], ["O", 0.8329, 0.4543, 0.8906]]}, "definitions": "The barrier for holes is the channel's valence edge less the insulator's, and that for electrons is the insulator's conduction edge less the channel's. By our own rule, the glass's valence edge passes over one filled level for every 20 anions, which in oxides usually puts it 0.2 to 0.7 eV under the highest, and with nitrogen can put it further. Its conduction edge passes over up to as many empty levels that are spread over fewer than ten atoms.", "notes_on_the_results": {"caveats": ["The channel has next to no gap in this calculation, and any that the real one has would lower the barrier for electrons."]}, "run_times": ["r²SCAN and HSE06 on the channel's crystal in our DFT code (8 atoms): 59 s on 16 vCPUs (AMD EPYC).", "melt, quench and vibrations of the glass with PET-MAD, 6 runs (98 atoms): 1,696 to 1,790 s each on 4 vCPUs (Intel Xeon).", "r²SCAN relaxation of the glass in our DFT code, 6 runs (98 atoms): 217 to 749 s each on 16 vCPUs (AMD EPYC, Intel Xeon).", "levels of the glass in our DFT code, once with HSE06 and twice with dielectric-dependent PBE0, 6 runs (98 atoms): 242 to 459 s each on 16 vCPUs (AMD EPYC).", "melt and quench of the insulator on the channel with PET-MAD, 10 runs (275 atoms): 759 to 1,732 s each on 16 vCPUs (AMD EPYC, Intel Xeon).", "r²SCAN relaxation of the stack in our DFT code, 10 runs (275 atoms): 591 to 1,367 s each on 16 vCPUs (AMD EPYC, Intel Xeon)."]}